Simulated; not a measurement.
{"formula": "AgAu3", "space_group": "Pm-3m", "property": "plasma frequency and Fermi velocity", "method": {"name": "r²SCAN", "program": "The DFT code and BoltzTraP2 26.3.1", "known_error": "In our tests on 28 metals, its plasma frequencies missed the measured ones by 13% in the median and were mostly too high, most of all in the magnets Fe and FeSn, at 1.7 and 2.6 times the measured."}, "notes": ["BoltzTraP2 interpolated the bands from 1632 irreducible k-points. The sums over the Fermi surface are at 300 K, without spin–orbit coupling. The plasma frequency is Drude's, unscreened. All electrons are taken to have one mean free path λ, which isn't calculated. Correlations that make electrons heavier are left out."], "values": {"plasma_frequency_eV": 8.53, "rms_fermi_velocity_1e5_m_per_s": 13.6, "resistivity_times_mean_free_path_1e-16_ohm_m2": 9.56}, "structure": {"cell": {"a": 4.116}, "sites": [["Ag", "1a", 0, 0, 0], ["Au", "3c", 0, 0.5, 0.5]], "relaxed_in": "r²SCAN", "starting_structure": "a calculated one from the Materials Project"}, "ground_state": {"method": "r²SCAN", "program": "dft", "energy_above_hull_meV_per_atom": 0, "magnetic_order": "none"}, "notes_on_the_results": {"notes": ["On their own k-mesh, these sums have 0.26 states per eV and atom at the Fermi level."]}, "run_times": {"this_property": ["r²SCAN single point with band energies, 9 runs (4 atoms, 686 k-points): from 5 s (bands at 56 k-points) to 48 s (bands at 1,632 k-points) on 4 vCPUs, summing to 2.5 min.", "BoltzTraP2, band interpolation and Boltzmann transport, 5 runs (4 atoms, 3 bands): from 6 s (56 irreducible k-points) to 38 s (1,632 irreducible k-points) on 4 vCPUs, summing to 79 s.", "Together these used 15 vCPU-minutes."]}}